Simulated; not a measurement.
{"formula": "CuScSb2S5", "space_group": "Cmc2_1", "property": "point defect", "of": {"defect": "Gd on Sb's site", "site": ["Sb", "4a", 0, 0.3491, 0.7845]}, "method": {"name": "r²SCAN+rVV10 supercell at one k-point, searched from several starting structures in PBEsol, corrected for its size, and set against HSE06's band edges, with the 4f electrons of Gd held in the core, as many as Gd³⁺ has, but put in the valence for a final correction to the energy", "program": "VASP 6.6.1, with our DFT code for the band edges and the permittivity, and pydefect 0.10.1 for the correction", "known_error": "This sort of defect wasn't checked systematically, but donors' levels deeper than 0.1 eV were 0.4 eV from measured ones on average, and anion vacancies' 0.6 eV; any level at which the 4f shell of Gd gains or loses an electron is missing, and so is any charge that needs one; formation energies were 0.5 eV off for Schottky and Frenkel pairs, nearly all in halides, and a like calculation of neutral oxygen vacancies was 0.8 eV off. The correction for Gd's 4f electrons hasn't been checked against measurement."}, "notes": ["Charges from +2 to −2 were calculated, in a supercell of 54 atoms whose images lie 10.6 Å apart. There, at one mean-value k-point, away from Γ, VASP relaxed 18 defect structures with PBEsol, and then, with r²SCAN+rVV10, the best at each charge that the defect held. A relaxation stops, often at its first step in the second functional, once it is predicted to gain under 4 meV more in the first or 8 meV in the second, and that gain is counted. One that runs out of steps may have up to 50 meV left. The size correction (after Kumagai and Oba) uses a static permittivity of 13 to 40 by axis. Of two sites it is on the one that is lowest at a charge of 0, by 0.40 eV in PBEsol. Its other charges were started only there, and on another site its levels may differ.", "An electron that might trap itself beside it wasn't sought. Only the nearest neighbours are listed, so longer bonds may be left out.", "The remaining notes are on the crystal's structure and ground state.", "r²SCAN+rVV10 puts Cu's and Ag's filled d levels too high, so such a compound's gap is typically 0.6 to 1.1 eV too narrow, and can close."], "values": {"host_band_gap_eV": 1.58, "stable_charges": [0], "transition_levels": [], "formation_energy_with_fermi_level_at_valence_band_top_eV": {"+2": null, "0": 0.26, "-1": 2.1, "-2": 3.48}, "formation_energy_with_fermi_level_in_mid_gap_eV": 0.26, "growth_for_these_energies": {"favours_the_defect": "most", "chemical_potentials_from_elements_at_0_K_eV": {"Gd": -5.23, "Sb": 0.0}, "in_equilibrium_with": ["the phases into which the crystal would decompose, in its place", "solid Sb₂S₃ from the Materials Project", "solid Sc₂S₃ from the Materials Project", "solid GdScS₃ from the Materials Project"]}}, "structure": {"cell": {"a": 3.777, "b": 17.925, "c": 11.718}, "sites": [["Cu", "4a", 0, 0.0737, 0], ["Sc", "4a", 0, 0.2997, 0.4495], ["Sb", "4a", 0, 0.3491, 0.7845], ["Sb", "4a", 0, 0.4123, 0.1866], ["S", "4a", 0, 0.0058, 0.163], ["S", "4a", 0, 0.1524, 0.4346], ["S", "4a", 0, 0.189, 0.0922], ["S", "4a", 0, 0.2115, 0.795], ["S", "4a", 0, 0.4412, 0.395]], "relaxed_in": "r²SCAN+rVV10", "starting_structure": "a calculated one from the Alexandria database"}, "ground_state": {"method": "r²SCAN+rVV10", "program": "our DFT code", "energy_above_hull_meV_per_atom": 16, "magnetic_order": "none"}, "notes_on_the_results": {"notes": ["Aligned by the mean electrostatic potential, HSE06's valence-band top lies 0.50 eV below r²SCAN+rVV10's, and its conduction-band bottom 0.12 eV above r²SCAN+rVV10's, whose gap is 0.97 eV with the supercell's settings. These values leave out spin–orbit coupling, which narrows the ground state's gap by 0.02 eV. Unless it is said below, a deep level stays put while those edges move, so its depth changes by that edge's shift.", "The defect came out neutral at every Fermi level, with no level in the gap, but it isn't known whether it can turn positive. No negative state was found to be stable in the gap (though the crossing (0/−2) lies only 0.03 eV inside the conduction band).", "At a charge of 0, it has 7 S at 2.79 to 3.02 Å, where Sb had 3 S at 2.47 to 2.58 Å, and lies 0.5 Å off the site.", "At a charge of −2 it or the atoms near it can rearrange, but the best such structure that was found misses being stable by 0.06 eV where it comes nearest: it has 7 S at 2.77 to 2.92 Å, where Sb had 5 S at 2.47 to 3.02 Å, and lies 0.5 Å off the site.", "These energies put the crystal 16 meV per atom above its competing phases of other formulas, which is within the functional's error, so it is taken as level with them, which narrows the chemical potentials' range or fixes them.", "The 4f electrons of Gd are held in the core, so any band edge, level or trapping that they would bring is left out. But the competing phases have those electrons in the valence. So VASP repeated the finished supercell that way at a charge of 0, with the atoms held and seven more unpaired electrons, and likewise the ferromagnetic metal. That moved the formation energy by +0.15 eV at 0, which the energies here include. The change at 0 is taken to hold at charges of +2, −1 and −2 too, where Gd's own state is much the same.", "With two or more holes, this defect may have a lower structure than the search found, since the atoms around it can then bond or move in more ways than were tried. So the values that this is likeliest to change aren't given, and the others are for the structures that were found."]}, "run_times": {"this_property": ["Our DFT code, r²SCAN single point, 2 runs (18 atoms): 16 s (24 k-points) and 47 s (120 k-points) on 4 vCPUs (AMD EPYC).", "Our DFT code, r²SCAN single point with band energies, 2 runs (18 atoms, 81 k-points): 16 s (bands at 16 k-points) and 26 s (bands at 86 k-points) on 16 vCPUs (AMD EPYC).", "Our DFT code, HSE06 single point with band energies (18 atoms, 60 k-points, bands at 2 k-points): 2.4 min on 32 vCPUs (Intel Xeon).", "Our DFT code, r²SCAN single point with band energies (18 atoms, 81 k-points, bands at 4 k-points): 25 s on 4 vCPUs (Intel Xeon).", "Our DFT code, r²SCAN DFPT Γ-point phonons, permittivity and Born charges with their ground state (18 atoms, 81 k-points, further k-points of its own for the field's response): 2.3 min on 16 vCPUs (Intel Xeon).", "pydefect, finite-size charge corrections, 17 runs: 2 to 4 s each on 4 vCPUs (AMD EPYC), summing to 44 s.", "Its runs, timed or not, include those on the perfect crystal, and any on an element, but not those behind its hull of competing phases."]}}